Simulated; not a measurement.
{"material": "amorphous P₀.₇Si₀.₃O₂.₃₅ on Ge", "family": "amorphous insulators on silicon, germanium and other cubic channels", "design": {"channel": "Ge", "host": "P", "guest": "Si", "share": 0.3, "nitrogen": 0}, "what": "one periodic stack of amorphous P₀.₇Si₀.₃O₂.₃₅ and Ge(001), with two interfaces", "formula": "Ge88O110P28Si12", "method": "A stack is periodic, with two abrupt interfaces on Ge(001), and has no native oxide, interlayer, hydrogen or fixed charge. The insulator has just enough extra anions to take the electrons of the faces' cut bonds. The insulator was melted and quenched between the faces by the learned potential PET-MAD, with every mass set to 25 u, under restraints that keep the channel whole, its back bonds free of anions, the anions apart and the film unpolarised. Then r²SCAN relaxed it for up to about eight steps at one k-point, with the channel's inner planes held, and lined up the two sides by the potentials at their atoms. The insulator's edges are medians over 5 cells of the glass alone, which PET-MAD quenched and r²SCAN relaxed. They are from PBE0 with 1/ε∞ of exact exchange, in one snapshot of PET-MAD's zero-point and 300 K vibrations. The channel's edges are HSE06's at r²SCAN's lattice, with the valence edge raised as spin–orbit coupling raises r²SCAN's. The code is our DFT code, but for the channel's lattice and spin–orbit shift and the glass's ε∞, which are VASP's.", "check_against_measurements": {"summary": "This method failed its check, against internal photoemission from one group on 12 channels and photoemission from seven groups on silicon. Between channels, a change in the insulator's conduction edge over the channel's valence edge was 0.68 eV off (root mean square), where 0.5 was allowed and predicting no change gives 0.70. A change of insulator was 0.69 eV off for electrons, against 0.64, and 0.87 for holes, against 0.92. Without silica, both were about twice as far off as predicting no change. Against internal photoemission, the conduction edges of insulators other than silica lay 0.5 eV too low on silicon, on average, and 0.5 eV too high on germanium. Barriers for holes were 0.7 eV too high on average, and Al₂O₃'s and HfO₂'s on silicon 0.9 to 2.3 eV too high. Nine of the alloy channels weren't compared, SiGe among them. The channel's gap, which the barrier for electrons subtracts, is unchecked, as are the density, the permittivity and the bonds.", "properties": {}}, "caveats": ["The potential feels no long-range field, and it sets where the ions near the interface end up, and so the interface's dipole. Melting eight pairs again in r²SCAN moved their mean barriers by up to 0.7 eV, and the standard errors leave that out.", "A stack has a gap if r²SCAN gives it over 0.3 eV at its one k-point. The others are averaged in, and the mean is unsound if they are the majority.", "By our own rule, a cell is partly crystallised if its cations' strongest Bragg peak is over half a perfect crystal's. Glassy ones have 0.15 to 0.4 of it, and some lie between.", "The hybrid's gaps of these glasses can miss those of real films by about 2 eV either way. Silica's is 9.9 eV against a measured 8.9 (Afanas'ev and Stesmans, 2000)."], "this_stack": {"electron_barrier_ev": 4.297, "hole_barrier_ev": 4.794, "r2scan_gap_at_one_k_point_ev": 0.503}, "mean_of_all_stacks": {"electron_barrier_ev": null, "hole_barrier_ev": null, "percent_with_a_gap": 30.0}, "partly_crystallised": false, "strongest_bragg_peak_of_the_cations": 0.245, "mean_atom_of_the_channel_faces": {"bonds_to_insulator_anions": 2.188, "bonds_to_insulator_cations": 0.0, "bonds_along_the_face": 0.0, "share_with_under_four_bonds": 0.0}, "largest_force_left_ev_angstrom": 0.113, "quench_ps": 13.8, "structure_from_learned_potential": {"lattice_angstrom": [[11.361, 0.0, 0.0], [0.0, 11.361, 0.0], [0.0, 0.0, 38.29]], "sites_fractional": [["Ge", 0.0322, 0.019, 0.3667], ["Ge", 0.2438, 0.2145, 0.3681], ["Ge", 0.0008, 0.4787, 0.3733], ["Ge", 0.3036, 0.7794, 0.3712], ["Ge", 0.5019, 0.9783, 0.36], ["Ge", 0.7035, 0.1654, 0.3765], ["Ge", 0.5431, 0.5182, 0.3766], ["Ge", 0.7543, 0.6846, 0.3902], ["Ge", 0.1294, 0.3622, 0.3343], ["Ge", 0.3779, 0.1144, 0.3284], ["Ge", 0.1401, 0.8682, 0.3349], ["Ge", 0.3895, 0.616, 0.3365], ["Ge", 0.6361, 0.3586, 0.34], ["Ge", 0.8725, 0.1217, 0.3337], ["Ge", 0.6506, 0.8492, 0.3346], ["Ge", 0.8744, 0.6193, 0.3387], ["Ge", 0.9971, 0.2496, 0.2969], ["Ge", 0.2465, 0.9959, 0.2945], ["Ge", 0.0, 0.7476, 0.2999], ["Ge", 0.251, 0.4994, 0.2992], ["Ge", 0.5029, 0.2556, 0.2978], ["Ge", 0.7478, 0.9955, 0.2964], ["Ge", 0.504, 0.7487, 0.2972], ["Ge", 0.7477, 0.4946, 0.2996], ["Ge", 0.125, 0.125, 0.2596], ["Ge", 0.375, 0.375, 0.2596], ["Ge", 0.125, 0.625, 0.2596], ["Ge", 0.375, 0.875, 0.2596], ["Ge", 0.625, 0.125, 0.2596], ["Ge", 0.875, 0.375, 0.2596], ["Ge", 0.625, 0.625, 0.2596], ["Ge", 0.875, 0.875, 0.2596], ["Ge", 0.0, 0.0, 0.2225], ["Ge", 0.25, 0.25, 0.2225], ["Ge", 0.0, 0.5, 0.2225], ["Ge", 0.25, 0.75, 0.2225], ["Ge", 0.5, 0.0, 0.2225], ["Ge", 0.75, 0.25, 0.2225], ["Ge", 0.5, 0.5, 0.2225], ["Ge", 0.75, 0.75, 0.2225], ["Ge", 0.125, 0.375, 0.1854], ["Ge", 0.375, 0.125, 0.1854], ["Ge", 0.125, 0.875, 0.1854], ["Ge", 0.375, 0.625, 0.1854], ["Ge", 0.625, 0.375, 0.1854], ["Ge", 0.875, 0.125, 0.1854], ["Ge", 0.625, 0.875, 0.1854], ["Ge", 0.875, 0.625, 0.1854], ["Ge", 0.0, 0.25, 0.1484], ["Ge", 0.25, 0.0, 0.1484], ["Ge", 0.0, 0.75, 0.1484], ["Ge", 0.25, 0.5, 0.1484], ["Ge", 0.5, 0.25, 0.1484], ["Ge", 0.75, 0.0, 0.1484], ["Ge", 0.5, 0.75, 0.1484], ["Ge", 0.75, 0.5, 0.1484], ["Ge", 0.125, 0.125, 0.1113], ["Ge", 0.375, 0.375, 0.1113], ["Ge", 0.125, 0.625, 0.1113], ["Ge", 0.375, 0.875, 0.1113], ["Ge", 0.625, 0.125, 0.1113], ["Ge", 0.875, 0.375, 0.1113], ["Ge", 0.625, 0.625, 0.1113], ["Ge", 0.875, 0.875, 0.1113], ["Ge", 0.0062, 0.9996, 0.0745], ["Ge", 0.2496, 0.2556, 0.0726], ["Ge", 0.9987, 0.5041, 0.0726], ["Ge", 0.2491, 0.7548, 0.0726], ["Ge", 0.4988, 0.999, 0.0756], ["Ge", 0.759, 0.2498, 0.0741], ["Ge", 0.5015, 0.498, 0.0744], ["Ge", 0.7562, 0.743, 0.0749], ["Ge", 0.1172, 0.3773, 0.0333], ["Ge", 0.374, 0.1178, 0.0386], ["Ge", 0.1241, 0.8803, 0.0344], ["Ge", 0.3881, 0.6379, 0.038], ["Ge", 0.6246, 0.3643, 0.0383], ["Ge", 0.8988, 0.138, 0.0377], ["Ge", 0.6341, 0.8781, 0.0428], ["Ge", 0.8663, 0.616, 0.0329], ["Ge", 0.0321, 0.2256, 0.9881], ["Ge", 0.2315, 0.0246, 0.9945], ["Ge", 0.9646, 0.7808, 0.9993], ["Ge", 0.2719, 0.5017, 0.0032], ["Ge", 0.5475, 0.1904, 0.0043], ["Ge", 0.7692, 0.9995, 0.0103], ["Ge", 0.5372, 0.7468, 0.0015], ["Ge", 0.7007, 0.5095, 0.9957], ["P", 0.2587, 0.3028, 0.5081], ["P", 0.1413, 0.6942, 0.4938], ["Si", 0.8063, 0.1531, 0.4518], ["P", 0.4171, 0.1433, 0.7494], ["O", 0.7156, 0.1401, 0.7046], ["O", 0.9888, 0.4157, 0.4836], ["O", 0.8095, 0.2847, 0.6643], ["O", 0.7991, 0.9705, 0.6487], ["P", 0.6721, 0.5147, 0.4459], ["P", 0.8574, 0.4086, 0.5616], ["Si", 0.6924, 0.2033, 0.8664], ["O", 0.504, 0.25, 0.9607], ["O", 0.825, 0.1434, 0.858], ["O", 0.9859, 0.9393, 0.9192], ["O", 0.4062, 0.7153, 0.7336], ["O", 0.1859, 0.4227, 0.5171], ["O", 0.5648, 0.4641, 0.4194], ["O", 0.5776, 0.2925, 0.5231], ["P", 0.6348, 0.0094, 0.9095], ["O", 0.7266, 0.4098, 0.4628], ["O", 0.6792, 0.2321, 0.6095], ["O", 0.1821, 0.2012, 0.5085], ["O", 0.6827, 0.3451, 0.8711], ["O", 0.2083, 0.5009, 0.8998], ["O", 0.3673, 0.0444, 0.775], ["O", 0.9337, 0.2162, 0.4537], ["O", 0.8121, 0.3063, 0.5379], ["P", 0.308, 0.524, 0.9224], ["O", 0.8783, 0.2712, 0.7284], ["Si", 0.8585, 0.8936, 0.9089], ["P", 0.6253, 0.4379, 0.8435], ["P", 0.467, 0.2191, 0.5356], ["O", 0.592, 0.8861, 0.8063], ["Si", 0.6373, 0.0307, 0.7185], ["Si", 0.8133, 0.2509, 0.6231], ["O", 0.8742, 0.352, 0.5989], ["O", 0.2621, 0.7192, 0.4147], ["Si", 0.2679, 0.3583, 0.4352], ["O", 0.5425, 0.0035, 0.9393], ["O", 0.4045, 0.6104, 0.9077], ["O", 0.5659, 0.533, 0.8676], ["P", 0.4301, 0.9146, 0.9453], ["O", 0.2783, 0.5015, 0.4268], ["O", 0.3891, 0.3923, 0.9945], ["P", 0.2482, 0.5464, 0.8162], ["P", 0.8607, 0.0249, 0.8412], ["O", 0.7096, 0.4789, 0.8181], ["O", 0.6134, 0.1672, 0.8336], ["O", 0.2036, 0.018, 0.8266], ["O", 0.4422, 0.1132, 0.5159], ["O", 0.3607, 0.9046, 0.9139], ["O", 0.8952, 0.1337, 0.6196], ["O", 0.8012, 0.4454, 0.964], ["P", 0.1918, 0.6074, 0.4223], ["O", 0.9814, 0.1097, 0.9583], ["O", 0.7404, 0.1616, 0.4886], ["O", 0.3771, 0.9725, 0.9787], ["P", 0.9374, 0.4594, 0.9603], ["O", 0.507, 0.6923, 0.7951], ["O", 0.263, 0.6675, 0.5027], ["O", 0.2618, 0.7614, 0.8714], ["O", 0.8247, 0.008, 0.4472], ["O", 0.4229, 0.9415, 0.8358], ["O", 0.9895, 0.038, 0.8293], ["O", 0.8502, 0.9217, 0.8663], ["P", 0.3939, 0.7, 0.7708], ["O", 0.9937, 0.5163, 0.9915], ["O", 0.6145, 0.9458, 0.8771], ["O", 0.0738, 0.8022, 0.492], ["O", 0.9243, 0.1099, 0.684], ["O", 0.2792, 0.5697, 0.9597], ["O", 0.7259, 0.7562, 0.6532], ["O", 0.0532, 0.6924, 0.8866], ["P", 0.9218, 0.0359, 0.648], ["O", 0.6265, 0.6186, 0.4643], ["O", 0.6538, 0.1464, 0.9038], ["O", 0.7531, 0.9675, 0.9276], ["O", 0.7975, 0.5201, 0.56], ["O", 0.9956, 0.4129, 0.549], ["O", 0.1158, 0.1119, 0.9038], ["Si", 0.4503, 0.6203, 0.8673], ["O", 0.1116, 0.5846, 0.3907], ["O", 0.026, 0.9652, 0.6432], ["O", 0.6035, 0.6668, 0.3783], ["O", 0.0759, 0.8433, 0.8425], ["O", 0.4902, 0.7519, 0.8549], ["O", 0.327, 0.3362, 0.4737], ["P", 0.9723, 0.7818, 0.7103], ["O", 0.6859, 0.9824, 0.756], ["O", 0.7632, 0.9901, 0.3847], ["O", 0.9694, 0.9356, 0.4033], ["O", 0.5051, 0.2156, 0.7744], ["P", 0.6115, 0.1318, 0.5886], ["O", 0.5701, 0.4635, 0.9613], ["O", 0.5128, 0.3689, 0.8291], ["O", 0.1459, 0.6373, 0.8289], ["O", 0.8472, 0.86, 0.7025], ["O", 0.0273, 0.7322, 0.9582], ["O", 0.4905, 0.7996, 0.9592], ["O", 0.3544, 0.5621, 0.8415], ["O", 0.3307, 0.2127, 0.7311], ["O", 0.7971, 0.8061, 0.4195], ["O", 0.7769, 0.0043, 0.8106], ["P", 0.0544, 0.4625, 0.5155], ["O", 0.7711, 0.5592, 0.4166], ["O", 0.5039, 0.0729, 0.725], ["P", 0.1446, 0.733, 0.8591], ["P", 0.8355, 0.2083, 0.6984], ["P", 0.4734, 0.821, 0.8195], ["P", 0.7139, 0.9008, 0.787], ["O", 0.2043, 0.4286, 0.8117], ["P", 0.0679, 0.0436, 0.9327], ["Si", 0.994, 0.3405, 0.446], ["O", 0.3852, 0.4034, 0.929], ["O", 0.2975, 0.604, 0.781], ["Si", 0.9756, 0.6795, 0.9225], ["O", 0.1328, 0.3235, 0.44], ["O", 0.9515, 0.5375, 0.9265], ["Si", 0.4997, 0.2326, 0.8165], ["O", 0.1344, 0.1183, 0.3867], ["O", 0.6535, 0.6553, 0.9869], ["O", 0.3545, 0.8125, 0.795], ["O", 0.6431, 0.9236, 0.691], ["O", 0.7375, 0.2069, 0.4192], ["O", 0.5894, 0.0251, 0.6079], ["P", 0.4674, 0.38, 0.9613], ["O", 0.7887, 0.799, 0.7833], ["O", 0.8593, 0.8932, 0.9866], ["Si", 0.705, 0.2246, 0.5238], ["O", 0.9901, 0.3363, 0.9536], ["O", 0.6862, 0.1223, 0.554], ["O", 0.0788, 0.9167, 0.779], ["O", 0.0538, 0.5953, 0.5166], ["O", 0.8545, 0.7532, 0.9136], ["O", 0.5623, 0.1024, 0.3831], ["O", 0.9423, 0.6573, 0.7118], ["O", 0.1556, 0.9712, 0.9557], ["O", 0.4945, 0.2018, 0.5763], ["O", 0.3611, 0.3122, 0.5364], ["P", 0.0933, 0.9478, 0.8153], ["Si", 0.3422, 0.0409, 0.8171], ["O", 0.1143, 0.6196, 0.4547], ["P", 0.8365, 0.9343, 0.4132], ["O", 0.3973, 0.8936, 0.3859], ["O", 0.183, 0.1762, 0.989], ["O", 0.9481, 0.4072, 0.4115], ["P", 0.7514, 0.8621, 0.6723], ["O", 0.3823, 0.1693, 0.8313], ["O", 0.3221, 0.2845, 0.4036], ["O", 0.6696, 0.1052, 0.99]]}, "structure_after_r2scan": {"lattice_angstrom": [[11.361, 0.0, 0.0], [0.0, 11.361, 0.0], [0.0, 0.0, 38.29]], "sites_fractional": [["Ge", 0.024, 0.0251, 0.3678], ["Ge", 0.2362, 0.2183, 0.3673], ["Ge", 0.9987, 0.4839, 0.3715], ["Ge", 0.2925, 0.7927, 0.372], ["Ge", 0.4906, 0.9939, 0.3627], ["Ge", 0.6894, 0.2036, 0.3709], ["Ge", 0.5337, 0.5404, 0.3727], ["Ge", 0.7592, 0.6777, 0.3932], ["Ge", 0.1261, 0.3662, 0.3337], ["Ge", 0.3712, 0.1221, 0.3278], ["Ge", 0.1313, 0.8767, 0.3355], ["Ge", 0.3755, 0.6282, 0.3371], ["Ge", 0.6199, 0.3777, 0.3371], ["Ge", 0.8624, 0.1243, 0.3363], ["Ge", 0.6202, 0.8728, 0.3295], ["Ge", 0.8725, 0.6225, 0.3389], ["Ge", 0.9923, 0.247, 0.2974], ["Ge", 0.2456, 0.9953, 0.2944], ["Ge", 0.0004, 0.7484, 0.2996], ["Ge", 0.2498, 0.5005, 0.2985], ["Ge", 0.5011, 0.2561, 0.2965], ["Ge", 0.7528, 0.9981, 0.2961], ["Ge", 0.4964, 0.7423, 0.296], ["Ge", 0.7502, 0.497, 0.2987], ["Ge", 0.125, 0.125, 0.2596], ["Ge", 0.375, 0.375, 0.2596], ["Ge", 0.125, 0.625, 0.2596], ["Ge", 0.375, 0.875, 0.2596], ["Ge", 0.625, 0.125, 0.2596], ["Ge", 0.875, 0.375, 0.2596], ["Ge", 0.625, 0.625, 0.2596], ["Ge", 0.875, 0.875, 0.2596], ["Ge", 0.0, 0.0, 0.2225], ["Ge", 0.25, 0.25, 0.2225], ["Ge", 0.0, 0.5, 0.2225], ["Ge", 0.25, 0.75, 0.2225], ["Ge", 0.5, 0.0, 0.2225], ["Ge", 0.75, 0.25, 0.2225], ["Ge", 0.5, 0.5, 0.2225], ["Ge", 0.75, 0.75, 0.2225], ["Ge", 0.125, 0.375, 0.1854], ["Ge", 0.375, 0.125, 0.1854], ["Ge", 0.125, 0.875, 0.1854], ["Ge", 0.375, 0.625, 0.1854], ["Ge", 0.625, 0.375, 0.1854], ["Ge", 0.875, 0.125, 0.1854], ["Ge", 0.625, 0.875, 0.1854], ["Ge", 0.875, 0.625, 0.1854], ["Ge", 0.0, 0.25, 0.1484], ["Ge", 0.25, 0.0, 0.1484], ["Ge", 0.0, 0.75, 0.1484], ["Ge", 0.25, 0.5, 0.1484], ["Ge", 0.5, 0.25, 0.1484], ["Ge", 0.75, 0.0, 0.1484], ["Ge", 0.5, 0.75, 0.1484], ["Ge", 0.75, 0.5, 0.1484], ["Ge", 0.125, 0.125, 0.1113], ["Ge", 0.375, 0.375, 0.1113], ["Ge", 0.125, 0.625, 0.1113], ["Ge", 0.375, 0.875, 0.1113], ["Ge", 0.625, 0.125, 0.1113], ["Ge", 0.875, 0.375, 0.1113], ["Ge", 0.625, 0.625, 0.1113], ["Ge", 0.875, 0.875, 0.1113], ["Ge", 0.0016, 0.0015, 0.0744], ["Ge", 0.2513, 0.2535, 0.0721], ["Ge", 0.0016, 0.5013, 0.0733], ["Ge", 0.2479, 0.7536, 0.0723], ["Ge", 0.4948, 0.0014, 0.0752], ["Ge", 0.7536, 0.2522, 0.0742], ["Ge", 0.4983, 0.4971, 0.0737], ["Ge", 0.7518, 0.7475, 0.0758], ["Ge", 0.1142, 0.3725, 0.0333], ["Ge", 0.3675, 0.1126, 0.0358], ["Ge", 0.1186, 0.8801, 0.0344], ["Ge", 0.381, 0.6313, 0.036], ["Ge", 0.6193, 0.3638, 0.0366], ["Ge", 0.8877, 0.1357, 0.0373], ["Ge", 0.6242, 0.8746, 0.042], ["Ge", 0.8744, 0.6274, 0.0371], ["Ge", 0.0214, 0.2234, 0.9897], ["Ge", 0.2188, 0.0171, 0.9938], ["Ge", 0.9578, 0.7856, 0.9993], ["Ge", 0.2631, 0.4925, 0.0025], ["Ge", 0.5418, 0.1879, 0.0025], ["Ge", 0.7581, 0.9965, 0.0098], ["Ge", 0.5342, 0.7352, 0.0017], ["Ge", 0.7224, 0.5194, 0.0056], ["P", 0.2297, 0.3103, 0.5032], ["P", 0.0933, 0.6999, 0.4924], ["Si", 0.7923, 0.1597, 0.4442], ["P", 0.3677, 0.1056, 0.7424], ["O", 0.662, 0.1083, 0.6963], ["O", 0.9703, 0.4069, 0.4781], ["O", 0.7676, 0.2516, 0.6579], ["O", 0.7498, 0.9304, 0.6426], ["P", 0.639, 0.5269, 0.4446], ["P", 0.8308, 0.4007, 0.5605], ["Si", 0.6505, 0.172, 0.8568], ["O", 0.4949, 0.2441, 0.9594], ["O", 0.7815, 0.1113, 0.8473], ["O", 0.9556, 0.9453, 0.9184], ["O", 0.3289, 0.6753, 0.7276], ["O", 0.1585, 0.4282, 0.5148], ["O", 0.5399, 0.4806, 0.4152], ["O", 0.5395, 0.2882, 0.5141], ["P", 0.5999, 0.9866, 0.9042], ["O", 0.6714, 0.4232, 0.4659], ["O", 0.6433, 0.2098, 0.6017], ["O", 0.1488, 0.2132, 0.4986], ["O", 0.6461, 0.3143, 0.8589], ["O", 0.1816, 0.48, 0.9], ["O", 0.3136, 0.0112, 0.7683], ["O", 0.927, 0.2084, 0.4462], ["O", 0.7651, 0.3296, 0.5318], ["P", 0.2855, 0.503, 0.9211], ["O", 0.8261, 0.233, 0.7228], ["Si", 0.8333, 0.886, 0.9092], ["P", 0.5806, 0.4063, 0.8332], ["P", 0.4331, 0.2096, 0.5266], ["O", 0.5414, 0.848, 0.7947], ["Si", 0.5931, 0.9968, 0.7132], ["Si", 0.7769, 0.2197, 0.6166], ["O", 0.8482, 0.3129, 0.592], ["O", 0.2508, 0.7267, 0.4149], ["Si", 0.2595, 0.3659, 0.4309], ["O", 0.5042, 0.9883, 0.9331], ["O", 0.3778, 0.5878, 0.9025], ["O", 0.5269, 0.4989, 0.859], ["P", 0.4091, 0.8849, 0.9445], ["O", 0.2713, 0.5054, 0.4186], ["O", 0.3672, 0.3739, 0.9933], ["P", 0.2006, 0.5113, 0.8154], ["P", 0.8192, 0.987, 0.8358], ["O", 0.6553, 0.4502, 0.8056], ["O", 0.5667, 0.1319, 0.8253], ["O", 0.1589, 0.9814, 0.821], ["O", 0.4021, 0.1131, 0.5037], ["O", 0.3347, 0.851, 0.9156], ["O", 0.848, 0.0955, 0.614], ["O", 0.8002, 0.444, 0.9706], ["P", 0.1845, 0.6121, 0.4216], ["O", 0.9629, 0.1096, 0.9596], ["O", 0.7258, 0.1768, 0.4806], ["O", 0.356, 0.9437, 0.9774], ["P", 0.9342, 0.4581, 0.9629], ["O", 0.4499, 0.6563, 0.7863], ["O", 0.2005, 0.7111, 0.5127], ["O", 0.2312, 0.747, 0.8615], ["O", 0.7904, 0.016, 0.4368], ["O", 0.3832, 0.9086, 0.8281], ["O", 0.9441, 0.9994, 0.8205], ["O", 0.8233, 0.9, 0.8656], ["P", 0.3301, 0.6647, 0.7651], ["O", 0.0, 0.5183, 0.9915], ["O", 0.5825, 0.9158, 0.8729], ["O", 0.0093, 0.7832, 0.478], ["O", 0.8704, 0.071, 0.6784], ["O", 0.2637, 0.556, 0.958], ["O", 0.6683, 0.7185, 0.6473], ["O", 0.0335, 0.6854, 0.8877], ["P", 0.8719, 0.9971, 0.6425], ["O", 0.6006, 0.643, 0.457], ["O", 0.6162, 0.1223, 0.8953], ["O", 0.7177, 0.9533, 0.9242], ["O", 0.79, 0.5174, 0.5685], ["O", 0.9649, 0.3988, 0.5437], ["O", 0.0966, 0.1095, 0.9046], ["Si", 0.4145, 0.5895, 0.8616], ["O", 0.0908, 0.599, 0.3928], ["O", 0.9769, 0.9273, 0.6384], ["O", 0.6161, 0.6805, 0.3732], ["O", 0.0319, 0.8073, 0.836], ["O", 0.4543, 0.718, 0.8461], ["O", 0.3054, 0.3542, 0.4712], ["P", 0.9215, 0.7302, 0.7054], ["O", 0.6516, 0.9608, 0.7509], ["O", 0.7697, 0.94, 0.374], ["O", 0.9653, 0.9425, 0.4051], ["O", 0.452, 0.1813, 0.7672], ["P", 0.5858, 0.1141, 0.5766], ["O", 0.5406, 0.4655, 0.9609], ["O", 0.4663, 0.335, 0.8209], ["O", 0.1009, 0.5991, 0.8307], ["O", 0.8032, 0.8153, 0.695], ["O", 0.0138, 0.7327, 0.9581], ["O", 0.4931, 0.7868, 0.9589], ["O", 0.3128, 0.531, 0.8378], ["O", 0.285, 0.172, 0.7217], ["O", 0.8028, 0.7982, 0.4222], ["O", 0.7319, 0.9447, 0.8083], ["P", 0.0238, 0.4576, 0.5116], ["O", 0.7538, 0.5491, 0.4181], ["O", 0.4579, 0.0299, 0.7204], ["P", 0.1109, 0.7099, 0.8558], ["P", 0.785, 0.1732, 0.6919], ["P", 0.4261, 0.7856, 0.8113], ["P", 0.668, 0.863, 0.7789], ["O", 0.1593, 0.3923, 0.8114], ["P", 0.0453, 0.0425, 0.9333], ["Si", 0.9847, 0.3356, 0.4402], ["O", 0.3622, 0.3851, 0.928], ["O", 0.2373, 0.5704, 0.779], ["Si", 0.9577, 0.6748, 0.9239], ["O", 0.1232, 0.3328, 0.4325], ["O", 0.9362, 0.5337, 0.9284], ["Si", 0.4516, 0.1984, 0.8094], ["O", 0.1296, 0.1226, 0.3865], ["O", 0.6544, 0.6479, 0.9887], ["O", 0.3016, 0.7806, 0.7891], ["O", 0.5997, 0.8856, 0.6872], ["O", 0.7338, 0.2349, 0.4135], ["O", 0.5713, 0.9983, 0.5913], ["P", 0.4504, 0.373, 0.9605], ["O", 0.7354, 0.7592, 0.7707], ["O", 0.8456, 0.8891, 0.9855], ["Si", 0.6743, 0.2367, 0.5145], ["O", 0.9837, 0.3351, 0.955], ["O", 0.6631, 0.1261, 0.5427], ["O", 0.0413, 0.8768, 0.7723], ["O", 0.0102, 0.5896, 0.5123], ["O", 0.8359, 0.7463, 0.9153], ["O", 0.5746, 0.1041, 0.3841], ["O", 0.9094, 0.6139, 0.6898], ["O", 0.1308, 0.966, 0.9558], ["O", 0.465, 0.1802, 0.5661], ["O", 0.3281, 0.3032, 0.5325], ["P", 0.0507, 0.9099, 0.8085], ["Si", 0.2966, 0.006, 0.8109], ["O", 0.1292, 0.6046, 0.4576], ["P", 0.8296, 0.9242, 0.4087], ["O", 0.3904, 0.9031, 0.3874], ["O", 0.1702, 0.1688, 0.9892], ["O", 0.9334, 0.4048, 0.4067], ["P", 0.7031, 0.8219, 0.6664], ["O", 0.3358, 0.1346, 0.8249], ["O", 0.3205, 0.2836, 0.4024], ["O", 0.6558, 0.0933, 0.987]]}, "definitions": "The barrier for holes is the channel's valence edge less the insulator's, and that for electrons is the insulator's conduction edge less the channel's. By our own rule, the glass's valence edge passes over one filled level for every 20 anions, which in oxides usually puts it 0.2 to 0.7 eV under the highest, and with nitrogen can put it further. Its conduction edge passes over up to as many empty levels that are spread over fewer than ten atoms.", "notes_on_the_results": {"why_null": "Most of this design's stacks have no gap, so charge can cross their interfaces and pin the line-up. The mean barriers are left null, as are those of each stack with no gap."}, "run_times": ["r²SCAN and HSE06 on the channel's crystal in our DFT code (8 atoms): 44 s on 16 vCPUs (Intel Xeon).", "melt, quench and vibrations of the glass with PET-MAD, 6 runs (114 atoms): 2,326 to 2,442 s each on 4 vCPUs (AMD EPYC).", "r²SCAN relaxation of the glass in our DFT code, 5 runs (114 atoms): 423 to 877 s each on 16 vCPUs (AMD EPYC, Intel Xeon).", "levels of the glass in our DFT code, once with HSE06 and twice with dielectric-dependent PBE0, 5 runs (114 atoms): 280 to 1,039 s each on 16 vCPUs (AMD EPYC, Intel Xeon).", "r²SCAN relaxation of the glass in our DFT code, with no result: 3,830 s on 16 vCPUs (AMD EPYC).", "melt and quench of the insulator on the channel with PET-MAD, 10 runs (238 atoms): 823 to 1,501 s each on 16 vCPUs (AMD EPYC, Intel Xeon).", "r²SCAN relaxation of the stack in our DFT code, 10 runs (238 atoms): 347 to 619 s each on 16 vCPUs (AMD EPYC, Intel Xeon)."]}